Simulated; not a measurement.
{"material": "amorphous SiO₂/largely crystalline HfO₂ with an oxide layer of 50% Ga and 50% Gd", "family": "dipole layers between amorphous silica and largely crystalline hafnia", "design": {"dopant": "Ga", "codopant": "Gd", "share": 50}, "added_cations_1e14_per_cm2": {"Ga": 3.63, "Gd": 3.63}, "method": "Learned potentials made this structure. NEP89 quenched the two films, and PET-MAD relaxed them, and then, with every mass set to 25 u, melted the middle of the stack at 5000 K, held it at 3200 K for 4.5 ps, cooled it to 1400 K in 9 ps and then to 100 K, and relaxed it. r²SCAN in VASP at 420 eV (PAW, Γ point, dipole correction) then relaxed it for up to 12 steps, towards 0.12 eV/Å. Atoms tagged 0 stayed where the potentials put them, and those tagged 2 moved as one body. A threshold shift is the vacuum step of a blank, which is the same stack with a layer of HfO₂, less this stack's. The learned potential is poor for open 4f shells, so it melted Y in place of Gd, and only the DFT relaxation tells the two apart. There Gd is trivalent, with its 4f electrons held in the core, so their levels are left out of the gap. Our DFT code has no PAW file of Eu, Gd or Yb with 4f in the core, so VASP calculated these cells. The undoped ones are our DFT code's.", "check_against_measurements": "This method missed its check: for six elements, differences between mean shifts were 0.32 V off, where 0.25 was allowed and predicting no change gives 0.44. That supports a large change's direction, and not its size. The other quantities are unchecked. No measured shift was compared for Ga. Measured with Gd alone, in other stacks: about −0.35 V from a cap of unknown dose, though +0.11 V without the gate's silicon overlayer (Caraveo-Frescas et al., Applied Physics Letters, 2012).", "limits": "There is no silicon channel, gate metal or fixed charge, and the layer was put at the interface by hand. The potentials have no explicit long-range electrostatics. PET-MAD's energies favour large dipoles more than r²SCAN's do, so it probably exaggerates differences between layers. The slab's free faces can set its gap. The melt's height is fixed by an assumed volume for each oxide, which the added thickness mostly repeats.", "note": "This is one small glass. Its step scatters from glass to glass by 0.6 to 1.2 V, depending on the layer, so only the mean of many is a prediction. A state's shares are of its weight inside VASP's PAW spheres, and another division would give other shares.", "zero_of_the_shifts": "The blank only adds HfO₂ to HfO₂, which should shift nothing, yet its vacuum step lies 0.26 ± 0.05 V from that of the stack with no layer, for an unknown cause. So the zero of these shifts is unsure by about that much, and those from the blank were mostly more negative than the measured ones. This layer's mean shift is negative from the blank and positive from the stack with no layer, so the calculation doesn't show which way it moves a threshold.", "threshold_shift_of_all_cells_V": {"mean": -0.247, "standard_error": 0.072, "cells": 127, "mean_from_the_stack_with_no_layer": 0.017}, "r2SCAN": {"vacuum_step_hafnia_less_silica_eV": -1.391, "slab_gap_eV": 4.295, "highest_filled_state_shares": {"O": 0.93, "Si": 0.0, "Hf": 0.02, "Gd": 0.05, "Ga": 0.0}, "lowest_empty_state_shares": {"O": 0.31, "Si": 0.01, "Hf": 0.41, "Gd": 0.09, "Ga": 0.17}, "threshold_shift_V": -0.289, "largest_force_left_eV_per_angstrom": 0.091, "dopants": {"Ga": {"effective_coordination_number": 3.96, "oxygen_bond_angstrom": 1.858, "share_of_its_oxygens_on_Si": 0.15, "share_of_its_oxygens_on_Hf": 0.62}, "Gd": {"effective_coordination_number": 5.19, "oxygen_bond_angstrom": 2.286, "share_of_its_oxygens_on_Si": 0.44, "share_of_its_oxygens_on_Hf": 0.39}}, "Si_O_Si_bridges": 44, "oxygens_on_one_Si": 8, "O_O_bonds": 0}, "structure_from_the_learned_potentials": {"cell_angstrom": [10.5, 10.5, 29.0], "elements": "O O Si O O Si O Si Si O O O Si O O O O O O O O O O Si O O O O O Si Si O Si Si O O O O Si O O O O Si Si O Si Si Si O O Si Si O Si O O O Si O O O Si O Si O O Si O O O Si O O Hf O O O Hf O Hf O O O O O O Hf O O Hf O O O O O Hf O Hf O Hf O Hf O Hf Hf O Hf Hf Hf O Hf O O Hf O O Hf O Hf O Hf O O O O O O O O Hf Hf O Hf O O O O Hf O Hf O O O O Gd O O Gd O O Ga O O O Gd Ga O O Ga O Gd Ga O", "tags": "10111001000001111011110001100110010111100010001010000010110100100001101012122121121112211211112112221122221222212121212211221221111211122221121211111111111111111111", "positions_angstrom": [[0.892, 0.729, 11.894], [4.267, 9.809, 8.798], [4.547, 0.958, 11.464], [9.53, 3.804, 13.56], [3.467, 1.669, 12.625], [1.011, 0.326, 6.751], [6.202, 9.382, 6.878], [8.053, 3.073, 13.177], [4.406, 6.244, 7.22], [1.91, 1.123, 5.649], [3.037, 5.492, 7.61], [6.726, 3.792, 5.19], [10.164, 8.204, 6.638], [1.202, 6.509, 9.876], [1.314, 1.796, 14.265], [5.042, 10.229, 12.353], [8.211, 2.575, 11.656], [7.624, 4.59, 7.608], [1.728, 9.382, 10.322], [6.711, 3.911, 13.374], [0.292, 4.667, 11.475], [3.366, 0.903, 10.31], [8.337, 10.475, 7.868], [10.288, 6.881, 9.18], [7.386, 8.302, 8.917], [1.849, 3.983, 9.36], [6.802, 9.192, 14.955], [5.408, 3.419, 7.472], [9.9, 5.67, 8.174], [1.607, 8.519, 13.61], [8.278, 8.422, 10.355], [10.489, 1.35, 7.456], [3.357, 1.663, 6.176], [1.554, 5.063, 10.516], [8.288, 2.269, 6.536], [9.57, 6.378, 13.329], [2.811, 5.218, 11.525], [4.123, 5.551, 13.787], [0.439, 9.787, 11.255], [9.252, 4.658, 5.686], [2.946, 2.609, 7.457], [0.332, 9.541, 6.025], [8.114, 1.922, 14.301], [2.288, 4.052, 7.786], [7.985, 3.82, 6.218], [8.599, 2.178, 9.172], [7.327, 2.426, 10.32], [4.647, 9.438, 7.257], [2.781, 10.222, 9.36], [0.233, 6.815, 6.003], [1.908, 10.267, 7.975], [6.268, 4.406, 8.461], [8.918, 1.454, 7.775], [4.84, 5.424, 5.854], [10.397, 5.086, 12.988], [10.433, 8.205, 8.252], [2.633, 7.486, 12.886], [6.62, 3.839, 9.904], [7.622, 9.087, 7.532], [9.477, 9.634, 10.53], [4.16, 0.255, 6.404], [5.475, 5.844, 8.428], [2.017, 1.025, 13.075], [4.175, 7.852, 7.01], [10.364, 5.351, 6.642], [8.543, 8.26, 6.479], [1.026, 4.237, 6.784], [2.812, 5.869, 13.004], [9.173, 7.058, 10.308], [4.233, 2.712, 5.26], [5.951, 1.564, 10.725], [5.255, 3.833, 5.875], [8.566, 5.716, 19.008], [6.717, 0.813, 23.75], [6.765, 2.45, 19.742], [6.72, 4.312, 23.76], [1.466, 0.811, 23.75], [4.496, 8.136, 16.144], [2.762, 9.553, 23.381], [2.948, 4.388, 19.445], [6.634, 6.236, 19.557], [9.487, 2.56, 21.99], [2.749, 9.877, 17.746], [0.397, 4.285, 20.06], [5.84, 9.796, 17.931], [9.159, 7.812, 23.802], [6.765, 6.059, 21.798], [4.199, 4.165, 17.62], [5.987, 4.334, 20.128], [6.762, 9.562, 21.792], [1.746, 5.979, 19.753], [0.401, 0.83, 20.116], [2.828, 5.725, 16.803], [5.473, 0.806, 20.118], [6.766, 2.569, 21.796], [4.895, 0.886, 15.987], [9.725, 4.249, 18.166], [1.514, 6.057, 21.798], [2.764, 2.556, 23.384], [6.718, 7.814, 23.751], [6.638, 9.53, 19.754], [8.572, 2.877, 19.083], [8.013, 9.559, 23.376], [4.234, 9.555, 21.99], [0.1, 0.81, 22.276], [8.014, 2.558, 23.38], [10.367, 9.512, 18.254], [8.014, 6.059, 23.383], [2.763, 6.054, 23.385], [0.099, 7.809, 22.277], [3.907, 7.806, 23.808], [4.175, 0.714, 17.984], [3.912, 4.305, 23.81], [7.955, 0.559, 19.658], [5.348, 7.807, 22.28], [0.385, 7.736, 20.114], [4.236, 6.057, 21.997], [9.526, 0.939, 18.533], [1.466, 7.806, 23.753], [0.103, 4.31, 22.28], [1.397, 5.306, 13.804], [1.672, 9.588, 19.426], [9.158, 0.807, 23.801], [9.485, 9.561, 21.985], [5.264, 4.035, 15.911], [3.906, 0.801, 23.803], [1.516, 2.566, 21.797], [0.33, 8.821, 12.614], [8.062, 8.118, 19.753], [2.868, 0.8, 19.76], [0.956, 6.118, 16.005], [5.353, 4.309, 22.284], [5.656, 2.56, 18.066], [1.826, 2.53, 19.553], [5.059, 5.954, 18.227], [4.239, 2.559, 21.997], [1.512, 9.557, 21.794], [9.162, 4.308, 23.804], [5.348, 0.807, 22.278], [5.516, 7.825, 20.185], [9.501, 7.592, 18.498], [1.469, 4.309, 23.758], [8.729, 1.273, 16.749], [9.486, 6.059, 21.994], [7.229, 7.28, 17.496], [6.731, 2.243, 16.078], [8.112, 4.188, 16.703], [9.52, 6.948, 16.385], [10.122, 2.384, 15.371], [2.415, 9.969, 13.707], [7.447, 8.4, 11.708], [3.781, 7.224, 17.548], [6.936, 6.352, 14.779], [3.072, 2.472, 17.794], [0.531, 6.082, 18.117], [4.691, 9.872, 14.443], [5.698, 5.016, 14.411], [1.234, 7.906, 15.035], [2.768, 7.628, 19.065], [6.255, 8.555, 16.576], [0.178, 4.325, 16.211], [8.119, 7.927, 13.64], [7.906, 5.958, 16.293], [0.405, 2.447, 18.046]]}, "structure_after_r2SCAN": {"cell_angstrom": [10.5, 10.5, 29.0], "elements": "O O Si O O Si O Si Si O O O Si O O O O O O O O O O Si O O O O O Si Si O Si Si O O O O Si O O O O Si Si O Si Si Si O O Si Si O Si O O O Si O O O Si O Si O O Si O O O Si O O Hf O O O Hf O Hf O O O O O O Hf O O Hf O O O O O Hf O Hf O Hf O Hf O Hf Hf O Hf Hf Hf O Hf O O Hf O O Hf O Hf O Hf O O O O O O O O Hf Hf O Hf O O O O Hf O Hf O O O O Gd O O Gd O O Ga O O O Gd Ga O O Ga O Gd Ga O", "tags": "10111001000001111011110001100110010111100010001010000010110100100001101012122121121112211211112112221122221222212121212211221221111211122221121211111111111111111111", "positions_angstrom": [[0.955, 0.824, 11.824], [4.267, 9.809, 8.798], [4.602, 0.997, 11.317], [9.718, 3.854, 13.534], [3.602, 1.732, 12.496], [1.011, 0.326, 6.751], [6.202, 9.382, 6.878], [8.307, 3.038, 13.169], [4.406, 6.244, 7.22], [1.91, 1.123, 5.649], [3.037, 5.492, 7.61], [6.726, 3.792, 5.19], [10.164, 8.204, 6.638], [1.231, 6.53, 9.826], [1.538, 1.879, 14.181], [5.063, 10.201, 12.116], [8.27, 2.692, 11.614], [7.624, 4.59, 7.608], [1.779, 9.424, 10.33], [6.938, 3.74, 13.672], [0.41, 4.722, 11.472], [3.387, 1.007, 10.187], [8.337, 10.475, 7.868], [10.288, 6.881, 9.18], [7.386, 8.302, 8.917], [1.851, 3.972, 9.348], [7.009, 9.347, 14.822], [5.408, 3.419, 7.472], [9.9, 5.67, 8.174], [1.734, 8.587, 13.478], [8.308, 8.474, 10.337], [10.489, 1.35, 7.456], [3.357, 1.663, 6.176], [1.633, 5.1, 10.47], [8.288, 2.269, 6.536], [9.895, 6.442, 13.456], [2.952, 5.256, 11.389], [4.401, 5.719, 13.524], [0.475, 9.875, 11.216], [9.252, 4.658, 5.686], [2.946, 2.609, 7.457], [0.332, 9.541, 6.025], [8.49, 1.801, 14.166], [2.288, 4.052, 7.786], [7.985, 3.82, 6.218], [8.599, 2.178, 9.172], [7.375, 2.485, 10.3], [4.647, 9.438, 7.257], [2.796, 10.256, 9.34], [0.233, 6.815, 6.003], [1.908, 10.267, 7.975], [6.268, 4.406, 8.461], [8.918, 1.454, 7.775], [4.84, 5.424, 5.854], [10.624, 5.121, 13.008], [10.433, 8.205, 8.252], [2.683, 7.528, 12.7], [6.65, 3.897, 9.913], [7.622, 9.087, 7.532], [9.525, 9.688, 10.479], [4.16, 0.255, 6.404], [5.475, 5.844, 8.428], [2.147, 1.098, 12.956], [4.175, 7.852, 7.01], [10.364, 5.351, 6.642], [8.543, 8.26, 6.479], [1.026, 4.237, 6.784], [3.004, 5.933, 12.857], [9.199, 7.097, 10.324], [4.233, 2.712, 5.26], [6.017, 1.606, 10.644], [5.255, 3.833, 5.875], [8.777, 5.909, 18.846], [6.949, 0.984, 23.526], [6.969, 2.603, 19.533], [6.952, 4.484, 23.535], [1.698, 0.982, 23.526], [4.687, 8.237, 15.928], [2.994, 9.725, 23.157], [3.132, 4.537, 19.304], [6.836, 6.42, 19.343], [9.719, 2.732, 21.766], [2.939, 10.027, 17.544], [0.607, 4.45, 19.852], [5.998, 9.959, 17.74], [9.391, 7.984, 23.578], [6.997, 6.231, 21.574], [4.445, 4.308, 17.566], [6.17, 4.493, 19.872], [6.994, 9.734, 21.568], [1.952, 6.145, 19.541], [0.617, 1.012, 19.929], [2.979, 5.858, 16.681], [5.666, 0.978, 19.919], [6.998, 2.74, 21.572], [5.021, 1.034, 15.782], [9.897, 4.417, 18.035], [1.746, 6.228, 21.574], [2.996, 2.728, 23.16], [6.95, 7.985, 23.527], [6.816, 9.711, 19.55], [8.802, 3.041, 18.98], [8.246, 9.731, 23.152], [4.466, 9.727, 21.766], [0.332, 0.982, 22.052], [8.246, 2.73, 23.156], [10.574, 9.689, 18.089], [8.246, 6.231, 23.159], [2.995, 6.226, 23.161], [0.331, 7.981, 22.053], [4.139, 7.978, 23.584], [4.351, 0.885, 17.778], [4.144, 4.476, 23.586], [8.125, 0.738, 19.511], [5.58, 7.978, 22.056], [0.59, 7.894, 19.915], [4.468, 6.228, 21.773], [9.694, 1.098, 18.41], [1.698, 7.978, 23.529], [0.335, 4.481, 22.056], [1.67, 5.307, 13.733], [1.87, 9.752, 19.216], [9.391, 0.978, 23.577], [9.718, 9.732, 21.76], [5.381, 4.249, 15.82], [4.139, 0.973, 23.579], [1.748, 2.738, 21.573], [0.37, 8.917, 12.587], [8.251, 8.336, 19.494], [3.057, 0.958, 19.541], [1.128, 6.249, 15.875], [5.585, 4.48, 22.06], [5.844, 2.677, 17.869], [2.015, 2.684, 19.348], [5.219, 6.142, 18.086], [4.471, 2.731, 21.772], [1.744, 9.729, 21.57], [9.394, 4.479, 23.58], [5.58, 0.978, 22.054], [5.735, 8.001, 19.982], [9.715, 7.773, 18.318], [1.702, 4.481, 23.534], [8.829, 1.381, 16.682], [9.719, 6.231, 21.77], [7.368, 7.377, 17.318], [6.883, 2.388, 15.803], [8.277, 4.324, 16.61], [9.695, 7.153, 16.235], [10.385, 2.438, 15.377], [2.537, 10.031, 13.518], [7.532, 8.487, 11.716], [3.946, 7.37, 17.348], [7.182, 6.451, 14.575], [3.261, 2.648, 17.631], [0.706, 6.251, 17.94], [4.856, 9.947, 14.269], [5.891, 5.149, 14.309], [1.457, 8.022, 14.937], [2.947, 7.805, 18.88], [6.428, 8.69, 16.422], [0.313, 4.494, 16.082], [8.431, 8.103, 13.603], [8.121, 6.083, 16.127], [0.575, 2.579, 17.837]]}, "run_times": ["melt and quench of 2 cells with the learned potential PET-MAD, 64 runs (164 atoms): 2,057 to 6,006 s each on 4 vCPUs (AMD EPYC, Intel Xeon).", "r²SCAN relaxation in VASP, 128 runs (164 atoms): 803 to 10,857 s each on 16 vCPUs (AMD EPYC, Intel Xeon).", "HSE06 single point in VASP, 4 runs (164 atoms): 1,574 to 2,315 s each on 16 vCPUs (AMD EPYC, Intel Xeon)."]}